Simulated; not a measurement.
{"formula": "Ba4Sr3Mg2", "space_group": "C2/m", "property": "relaxed structure and formation energy", "method": {"name": "r²SCAN", "program": "dft", "known_error": "On alloys and other crystals with few anions or none in our tests, it missed measured formation enthalpies by 0.05 eV per atom and volumes by 1.5% on average. Its competing phases and elements may have used any of our builds. Put on one zero, their energies agreed within 0.13 meV per atom in nine of ten, but about one magnetic run in fifty ended in another state."}, "notes": ["A learned potential took the relaxation's first steps, and DFT finished it. No distortion of lower symmetry was looked for, except any that an order of spins or orbitals brings, so the crystal may be unstable against one.", "The hull is built from a list of measured and predicted phases of these elements, in the same method. Most of those were relaxed by a learned potential and then loosely by DFT, which in a few left the potential's cell as it was.", "The states at the Fermi level are averaged over about 0.1 eV.", "A label such as Ba1 counts that element's sites, in the structure's order.", "The formation energy is relative to bcc Ba, fcc Sr (ferromagnetic in r²SCAN, unlike the real metal; the moments lower that metal by about 8 meV per Sr atom) and hcp Mg.", "Our list of phases has no other structure of this formula, so none was compared."], "caution": "Some of these results are doubtful; see the notes after them.", "structure": {"cell": {"a": 19.318, "b": 6.313, "c": 8.243, "beta": 112.62}, "sites": [["Ba", "4i", 0.223, 0, 0.2736], ["Ba", "4i", 0.4487, 0, 0.6866], ["Sr", "2a", 0, 0, 0], ["Sr", "4i", 0.1294, 0, 0.7163], ["Mg", "4i", 0.3517, 0, 0.0106]], "relaxed_in": "r²SCAN", "before_relaxation": {"source": "a calculated one from the Alexandria database", "space_group": "C2/m", "cell": {"a": 19.086, "b": 6.291, "c": 8.187, "beta": 112.59}, "sites": [["Ba", "4i", 0.2226, 0, 0.2823], ["Ba", "4i", 0.4477, 0, 0.6867], ["Sr", "2a", 0, 0, 0], ["Sr", "4i", 0.1281, 0, 0.7133], ["Mg", "4i", 0.349, 0, 0.0067]]}}, "values": {"formation_energy_eV_per_atom": 0.017, "energy_above_hull_meV_per_atom": 66, "cohesive_energy_eV_per_atom": 1.87, "band_gap_eV": 0.0, "states_at_fermi_level_per_eV_per_atom": 1.11, "unenhanced_sommerfeld_coefficient_mJ_per_K2_per_mol_of_atoms": 2.62, "density_g_per_cm3": 3.08, "volume_Å3_per_atom": 51.55, "magnetic_order": "ferrimagnetic", "kind_of_order_is_decided_in_this_method": true, "net_moment_μB_per_formula_unit": 0.03, "dimensions_of_bonding": 3, "is_polar": false, "nearest_neighbours_Å": {"Ba–Mg": 3.7, "Sr–Mg": 3.81, "Ba–Sr": 3.96}, "neighbours": {"Ba1": "3 Mg (2 at 3.86 and 1 at 3.88 Å), 5 Sr at 4.02 to 4.65 Å and 5 Ba (1 at 4.38, 2 at 4.68 and 2 at 4.69 Å)", "Ba2": "2 Mg at 3.70 and 3.81 Å, 6 Sr (2 at 3.96, 2 at 4.41 and 2 at 4.64 Å) and 5 Ba at 4.25 to 4.77 Å", "Sr1": "6 Ba (4 at 3.96 and 2 at 4.02 Å) and 2 Sr at 4.03 Å", "Sr2": "3 Mg (2 at 3.81 and 1 at 4.04 Å), 1 Sr at 4.03 Å and 8 Ba at 4.23 to 4.65 Å", "Mg": "5 Ba at 3.70 to 3.88 Å and 3 Sr (2 at 3.81 and 1 at 4.04 Å)"}, "lowest_mixture_of_other_formulas": [{"formula": "Ba13Sr2", "space_group": "P-1", "share_of_atoms": 0.502, "formation_energy_eV_per_atom": -0.022, "structure_is_from": "Alexandria"}, {"formula": "SrMg2", "space_group": "P6_3/mmc", "share_of_atoms": 0.333, "formation_energy_eV_per_atom": -0.111, "structure_is_from": "the Materials Project"}, {"formula": "BaSr17", "space_group": "C2/m", "share_of_atoms": 0.164, "formation_energy_eV_per_atom": -0.006, "structure_is_by_analogy": true}], "energy_above_that_mixture_meV_per_atom": 66}, "notes_on_the_results": {"notes": ["DFT often gives a metal weak moments that the real one lacks, so this one's may not be real."]}, "run_times": {"relaxation_and_ground_state": ["The learned potential PET-MAD, first guess at the structure, which DFT may not use (9 atoms): 14 s on 4 vCPUs (AMD EPYC).", "r²SCAN single point, 2 runs (9 atoms): 17 s (72 k-points, light settings) and 71 s (24 k-points, spin-polarised) on 4 vCPUs (Intel Xeon).", "r²SCAN single point, 2 runs (9 atoms, 72 k-points, spin-polarised, light settings): 26 to 37 s each on 16 vCPUs (Intel Xeon).", "r²SCAN relaxation, 3 runs (9 atoms): from 60 s (243 k-points, 5 steps) to 1.9 min (243 k-points, spin-polarised, 2 steps) on 16 vCPUs, summing to 4.1 min.", "r²SCAN single point with band energies (9 atoms, 243 k-points, bands at 157 k-points, spin-polarised): 74 s on 16 vCPUs (Intel Xeon).", "Together these used 1.8 vCPU-hours."]}}